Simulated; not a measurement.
{"formula": "SrTiRh", "space_group": "P4/nmm", "property": "relaxed structure and formation energy", "method": {"name": "r²SCAN", "program": "dft", "known_error": "On alloys and other crystals with few anions or none in our tests, it missed measured formation enthalpies by 0.05 eV per atom and volumes by 1.5% on average. Its competing phases and elements may have used any of our builds. Put on one zero, their energies agreed within 0.13 meV per atom in nine of ten, but about one magnetic run in fifty ended in another state."}, "notes": ["A learned potential took the relaxation's first steps, and DFT finished it. No distortion of lower symmetry was looked for, except any that an order of spins or orbitals brings, so the crystal may be unstable against one.", "The hull is built from a list of measured and predicted phases of these elements, in the same method. Most of those were relaxed by a learned potential and then loosely by DFT, which in a few left the potential's cell as it was.", "In our tests the cohesive energies of 22 transition metals missed by 0.4 eV per atom on average, and a compound carries its elements' errors in proportion.", "The states at the Fermi level are averaged over about 0.1 eV.", "Our list of phases has no other structure of this formula, so none was compared."], "structure": {"origin_choice": 2, "cell": {"a": 4.265, "c": 8.713}, "sites": [["Sr", "2c", 0.25, 0.25, 0.3236], ["Ti", "2a", 0.75, 0.25, 0], ["Rh", "2c", 0.25, 0.25, 0.8482]], "relaxed_in": "r²SCAN", "before_relaxation": {"source": "a calculated one from the Alexandria database", "space_group": "P4/nmm", "origin_choice": 2, "cell": {"a": 4.316, "c": 8.33}, "sites": [["Sr", "2c", 0.25, 0.25, 0.3313], ["Ti", "2a", 0.75, 0.25, 0], ["Rh", "2c", 0.25, 0.25, 0.8411]]}}, "values": {"formation_energy_eV_per_atom": -0.455, "energy_above_hull_meV_per_atom": 88, "cohesive_energy_eV_per_atom": 4.43, "band_gap_eV": 0.0, "states_at_fermi_level_per_eV_per_atom": 0.99, "unenhanced_sommerfeld_coefficient_mJ_per_K2_per_mol_of_atoms": 2.33, "density_g_per_cm3": 5.0, "volume_Å3_per_atom": 26.42, "magnetic_order": "none", "dimensions_of_bonding": 3, "is_polar": false, "nearest_neighbours_Å": {"Ti–Rh": 2.51, "Sr–Rh": 3.37}, "neighbours": {"Sr": "4 Rh at 3.37 Å, 4 Ti at 3.53 Å and 8 Sr (4 at 4.27 and 4 at 4.31 Å) [1 more Rh at 4.14 Å]", "Ti": "4 Rh at 2.51 Å, 4 Ti at 3.02 Å and 4 Sr at 3.53 Å [distorted cuboctahedron]", "Rh": "4 Ti at 2.51 Å and 4 Sr at 3.37 Å"}, "lowest_mixture_of_other_formulas": [{"formula": "TiRh", "space_group": "Cmcm", "share_of_atoms": 0.667, "formation_energy_eV_per_atom": -0.814, "structure_is_by_analogy": true}, {"formula": "Sr", "share_of_atoms": 0.333}], "energy_above_that_mixture_meV_per_atom": 88}, "notes_on_the_results": {"notes": ["The formation energy is relative to fcc Sr (ferromagnetic in r²SCAN, unlike the real metal; the moments lower that metal by about 8 meV per Sr atom), ω-Ti (lower in r²SCAN than its usual form) and fcc Rh.", "No lower state came from starting with parallel or opposed spins."]}, "run_times": {"relaxation_and_ground_state": ["The learned potential PET-MAD, first guess at the structure, which DFT may not use (6 atoms): 11 s on 4 vCPUs (Intel Xeon).", "r²SCAN single point, 15 runs: from 6 s (6 atoms, 200 k-points, light settings) to 26 s (6 atoms, 192 k-points, spin-polarised, light settings) on 4 vCPUs (AMD EPYC), summing to 3.7 min.", "r²SCAN single point, 2 runs (12 atoms, 96 k-points, spin-polarised, light settings): 12 s each on 16 vCPUs (AMD EPYC).", "r²SCAN relaxation (6 atoms, 294 k-points, 7 steps): 25 s on 4 vCPUs (AMD EPYC).", "r²SCAN single point with band energies (6 atoms, 294 k-points, bands at 144 k-points): 13 s on 4 vCPUs (AMD EPYC).", "Together these used 24 vCPU-minutes."]}}